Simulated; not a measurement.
{"material": "YSc₀.₂₅In₀.₇₅O₃/LaAl₀.₂₅Sc₀.₇₅O₃ on SrTiO₃(001)", "family": "junctions of perovskite oxides", "design": {"substrate": "SrTiO3", "face": "001", "first": "YSc0.25In0.75O3", "second": "LaAl0.25Sc0.75O3"}, "junction": "YSc₀.₂₅In₀.₇₅O₃/LaAl₀.₂₅Sc₀.₇₅O₃ on SrTiO₃(001)", "structure": "perovskite", "substrate": "SrTiO₃", "face": "(001)", "method": {"program": "dft", "version": "0.2.0 for most permittivities and relaxations of superlattices", "settings": "PAW at 520 eV. Each layer is relaxed in r²SCAN as a strained bulk crystal. Its band edges are those of a dielectric-dependent hybrid, which is PBE0 with its share of exact exchange set once to the inverse of the layer's electronic permittivity in r²SCAN. r²SCAN adds the shifts from a finer k-mesh and from spin–orbit coupling. The potentials at the atoms of an r²SCAN superlattice line up the two layers, whose middles are held while the interfaces relax, and the barriers are the mean of its two interfaces'."}, "check_against_measurements": {"summary": "The barrier for holes was compared with five measured junctions (Schafranek et al., 2011; Treske et al., 2015; Baniecki et al., 2017; Kim et al., 2019; Hoffmann et al., 2026), which are too few for a verdict. Two of the five are photoemission values that their authors think 0.3 and 0.4 eV too small, and two more junctions were left out since laboratories disagree. Its mean error was 0.58 eV in a value, more than the measured values' mean size of 0.34 eV, and 0.43 eV in a change between two junctions, which beats predicting no change (0.73 eV) only through one of the five. Two barriers calculated as 1.1 eV were measured as 0.16 and 0.30 eV, and one calculated as −0.54 eV as 0.15 eV. HSE06, which hadn't been chosen beforehand, did better on the same five, with 0.37 eV in a value and 0.16 eV in a change. The barrier for electrons did worse than predicting no change, with a mean error of 1.2 eV on six junctions, whose values were derived from valence offsets and gaps, or from tunnelling fits that their authors call underestimates (Kim et al., 2017 and 2019; Cho et al., 2021). Alloys and the gaps are unchecked.", "properties": {"barrier for holes": {"bar": "missed, with too few cases, an error in a change of 0.43 eV, against a bar of 0.35 and 0.73 for predicting no change, and an error in a value of 0.58 eV, against a bar of 0.17", "least_change_taken_as_resolved": "0.75 eV"}}, "failed": {"barrier for electrons": "an error in a change of 0.83 eV, against a bar of 0.13 and 0.27 for predicting no change"}}, "warnings": "An alloy is one small ordered cell, the interfaces are undoped, and the atoms don't vibrate. Whether a layer could be grown, or would relax its strain, separate or take another structure, is untested. Each bulk layer keeps a centre of inversion, so a ferroelectric is calculated unpolarised. The superlattice's free planes can polarise. In five junctions with a titanate, barring their moves in the plane changed the r²SCAN line-up by up to 0.05 eV. Relaxed in the DFT code's r²SCAN, eleven alloys' lattice constants lay from 0.1% below to 0.8% above the interpolated ones, so an alloy's strains can be out by that much. Two B cations in equal amounts are in rock-salt order, whose gap may be far from a random alloy's. The layers share an AO plane at one interface and a BO₂ plane at the other, and the barriers are the mean of the two. Those planes leave no charge even where the cations' valences differ, so any electron gas is left out.", "definitions": "The barrier for electrons is the second layer's conduction edge less the first's, and that for holes is the first's valence edge less the second's. Of the four methods, the last is the result, and the only one that the check against measurements speaks of. The substrate only sets the lattice in the plane. Strain is positive under tension, against a lattice that in an alloy is interpolated linearly between calculated ones.", "barriers_from_the_first_layer_into_the_second_eV": {"r²SCAN": {"electrons": 0.383, "holes": 0.185}, "HSE06": {"electrons": 0.764, "holes": 0.213}, "dielectric-dependent hybrid": {"electrons": 0.691, "holes": 0.083}, "that hybrid with spin–orbit coupling": {"electrons": 0.696, "holes": 0.079}}, "calculated_alignment": "between straddling and staggered, as one barrier is under 0.1 eV", "layers": [{"material": "YSc₀.₂₅In₀.₇₅O₃", "is_an_ordered_model_of_an_alloy": true, "strains_along_the_cell_vectors_in_the_plane_percent": [-2.23, -2.23], "principal_strains_in_the_plane_percent": [-2.23, -2.23], "strain_along_the_growth_percent": 3.58, "mean_bonds_A": {"In–O": 2.156, "Sc–O": 2.097}, "mean_B_O_B_angles_degrees": {"in the plane": 137.5, "across the plane": 136.0}, "electronic_permittivity_r2scan": 4.2, "share_of_exact_exchange": 0.238, "orbitals_of_the_edges_r2scan": {"valence": {"O 2p": 0.923, "In 4d": 0.058, "Y 4d": 0.016}, "conduction": {"O 2s": 0.265, "O 2p": 0.125, "In 5s": 0.306, "Sc 4s": 0.027, "Y 4s": 0.011, "Y 5s": 0.244, "Y 4d": 0.014}}, "gap_eV": {"r²SCAN": 4.005, "HSE06": 4.895, "dielectric-dependent hybrid": 5.514, "that hybrid with spin–orbit coupling": 5.513}, "structure_before_relaxing_A": {"symbols": ["O", "O", "O", "O", "O", "O", "O", "O", "O", "O", "O", "O", "In", "In", "In", "Sc", "Y", "Y", "Y", "Y"], "cell": [[5.524, 0.0, 0.0], [0.0, 5.524, 0.0], [0.0, 0.0, 8.099869]], "positions": [[1.2429, 1.5191, -0.202479], [4.0049, 1.2429, 0.202479], [1.5191, 4.2811, -0.202479], [4.2811, 4.0049, 0.202479], [0.276224, 0.0, 2.024967], [2.485776, 2.762, 2.024967], [1.2429, 1.5191, 4.252414], [4.0049, 1.2429, 3.847455], [1.5191, 4.2811, 4.252414], [4.2811, 4.0049, 3.847455], [-0.276224, 0.0, 6.074902], [3.038224, 2.762, 6.074902], [0.0, 0.0, 0.0], [2.762, 2.762, 0.0], [0.0, 0.0, 4.049935], [2.762, 2.762, 4.049935], [2.762, 0.0, 2.024967], [0.0, 2.762, 2.024967], [2.762, 0.0, 6.074902], [0.0, 2.762, 6.074902]]}, "structure_after_relaxing_A": {"symbols": ["O", "O", "O", "O", "O", "O", "O", "O", "O", "O", "O", "O", "In", "In", "In", "Sc", "Y", "Y", "Y", "Y"], "cell": [[5.524, 0.0, 0.0], [0.0, 5.524, 0.0], [-0.008902, 0.00827, 8.276926]], "positions": [[1.076872, 1.678656, 7.591575], [3.840263, 1.09114, 0.661708], [1.674834, 4.44113, 7.615217], [4.438226, 3.853614, 0.68535], [0.767989, 0.348555, 2.066745], [2.005214, 3.101916, 2.120793], [1.096515, 1.704034, 4.716175], [3.813366, 1.104991, 3.535486], [1.701732, 4.427279, 4.741439], [4.418583, 3.828236, 3.560751], [4.747108, -0.340284, 6.21018], [3.509884, 2.430354, 6.156133], [0.0, -0.0, 0.0], [2.762, 2.762, 0.0], [-0.004451, 0.004135, 4.138463], [2.757549, 2.766135, 4.138463], [2.888339, -0.31923, 2.09732], [-0.129456, 2.446805, 2.115468], [2.626759, 0.3275, 6.179606], [0.120554, 3.085465, 6.161458]]}}, {"material": "LaAl₀.₂₅Sc₀.₇₅O₃", "is_an_ordered_model_of_an_alloy": true, "strains_along_the_cell_vectors_in_the_plane_percent": [-2.06, -2.06], "principal_strains_in_the_plane_percent": [-2.06, -2.06], "strain_along_the_growth_percent": 2.03, "mean_bonds_A": {"Al–O": 1.935, "Sc–O": 2.071}, "mean_B_O_B_angles_degrees": {"in the plane": 152.2, "across the plane": 155.3}, "electronic_permittivity_r2scan": 4.61, "share_of_exact_exchange": 0.217, "orbitals_of_the_edges_r2scan": {"valence": {"O 2p": 0.97, "Sc 3p": 0.005, "La 5p": 0.009, "La 5d": 0.01, "La 4f": 0.006}, "conduction": {"O 2p": 0.04, "Sc 3d": 0.551, "La 5d": 0.166, "La 4f": 0.24}}, "gap_eV": {"r²SCAN": 4.573, "HSE06": 5.872, "dielectric-dependent hybrid": 6.288, "that hybrid with spin–orbit coupling": 6.288}, "structure_before_relaxing_A": {"symbols": ["O", "O", "O", "O", "O", "O", "O", "O", "O", "O", "O", "O", "Al", "Sc", "Sc", "Sc", "La", "La", "La", "La"], "cell": [[5.524, 0.0, 0.0], [0.0, 5.524, 0.0], [0.0, 0.0, 8.077089]], "positions": [[1.2429, 1.5191, -0.201906], [4.0049, 1.2429, 0.201906], [1.5191, 4.2811, -0.201906], [4.2811, 4.0049, 0.201906], [0.276229, 0.0, 2.019272], [2.485771, 2.762, 2.019272], [1.2429, 1.5191, 4.24045], [4.0049, 1.2429, 3.836638], [1.5191, 4.2811, 4.24045], [4.2811, 4.0049, 3.836638], [-0.276229, 0.0, 6.057817], [3.038229, 2.762, 6.057817], [0.0, 0.0, 0.0], [2.762, 2.762, 0.0], [0.0, 0.0, 4.038544], [2.762, 2.762, 4.038544], [2.762, 0.0, 2.019272], [0.0, 2.762, 2.019272], [2.762, 0.0, 6.057817], [0.0, 2.762, 6.057817]]}, "structure_after_relaxing_A": {"symbols": ["O", "O", "O", "O", "O", "O", "O", "O", "O", "O", "O", "O", "Al", "Sc", "Sc", "Sc", "La", "La", "La", "La"], "cell": [[5.524, 0.0, 0.0], [0.0, 5.524, 0.0], [0.032556, 0.026414, 8.139191]], "positions": [[1.194617, 1.503648, 7.813342], [4.063077, 1.171045, 0.327018], [1.49348, 4.379369, 7.812172], [4.361939, 4.046766, 0.325849], [0.443885, 0.093192, 1.944661], [2.332734, 2.862204, 2.022139], [1.086964, 1.703028, 4.439573], [3.851576, 1.081355, 3.68988], [1.704981, 4.469059, 4.449311], [4.469593, 3.847386, 3.699618], [5.112671, -0.066778, 6.19453], [3.223822, 2.68821, 6.117051], [-0.0, -0.0, -0.0], [2.762, 2.762, -0.0], [0.016278, 0.013207, 4.069595], [2.778278, 2.775207, 4.069595], [2.816431, -0.147426, 1.981246], [-0.031949, 2.597366, 1.976194], [2.740126, 0.17384, 6.157945], [0.064505, 2.953048, 6.162997]]}}], "superlattice": {"thicknesses_A": {"LaAl₀.₂₅Sc₀.₇₅O₃": 22.4, "YSc₀.₂₅In₀.₇₅O₃": 26.9}, "atoms_held": [1, 3, 6, 8, 11, 14, 17, 20, 23, 26, 29, 31, 34, 36, 39, 42, 45, 48, 51, 53, 56, 59, 63, 66, 70, 73, 76, 79, 82, 85, 89, 92, 95, 98, 102, 105, 108, 111, 115, 118], "structure_before_relaxing_A": {"symbols": ["O", "O", "O", "O", "O", "O", "O", "O", "O", "O", "O", "O", "O", "O", "O", "O", "O", "O", "O", "O", "O", "O", "O", "O", "O", "O", "O", "O", "O", "O", "O", "O", "O", "Al", "Al", "Al", "Sc", "Sc", "Sc", "Sc", "Sc", "Sc", "Sc", "Sc", "La", "La", "La", "La", "La", "La", "La", "La", "La", "La", "La", "O", "O", "O", "O", "O", "O", "O", "O", "O", "O", "O", "O", "O", "O", "O", "O", "O", "O", "O", "O", "O", "O", "O", "O", "O", "O", "O", "O", "O", "O", "O", "O", "O", "O", "O", "O", "O", "O", "O", "In", "In", "In", "In", "In", "In", "In", "In", "In", "In", "Sc", "Sc", "Sc", "Y", "Y", "Y", "Y", "Y", "Y", "Y", "Y", "Y", "Y", "Y", "Y", "Y"], "cell": [[5.524, 0.0, 0.0], [0.0, 5.524, 0.0], [0.060598, 0.099516, 49.282785]], "positions": [[1.222658, 1.57675, 48.956936], [1.194617, 1.503648, 7.813342], [1.227173, 1.530062, 15.952533], [4.095633, 1.197459, 8.466209], [4.128189, 1.223873, 16.6054], [1.521521, 4.452471, 48.955766], [1.49348, 4.379369, 7.812172], [1.526036, 4.405783, 15.951363], [4.394495, 4.07318, 8.46504], [4.427051, 4.099594, 16.604231], [0.443885, 0.093192, 1.944661], [0.476441, 0.119606, 10.083852], [0.508997, 0.14602, 18.223043], [2.332734, 2.862204, 2.022139], [2.36529, 2.888618, 10.16133], [2.397846, 2.915032, 18.300521], [1.086964, 1.703028, 4.439573], [1.11952, 1.729442, 12.578764], [1.152076, 1.755856, 20.717955], [3.851576, 1.081355, 3.68988], [3.884132, 1.107769, 11.829071], [3.916688, 1.134183, 19.968262], [1.704981, 4.469059, 4.449311], [1.737537, 4.495473, 12.588502], [1.770093, 4.521887, 20.727693], [4.469593, 3.847386, 3.699618], [4.502149, 3.8738, 11.838809], [4.534705, 3.900214, 19.978], [5.112671, 5.457222, 6.19453], [5.145227, 5.483636, 14.333721], [3.223822, 2.68821, 6.117051], [3.256378, 2.714624, 14.256242], [3.288934, 2.741038, 22.395433], [-0.0, 0.0, 0.0], [0.032556, 0.026414, 8.139191], [0.065112, 0.052828, 16.278382], [2.794556, 2.788414, 8.139191], [2.827112, 2.814828, 16.278382], [0.016278, 0.013207, 4.069595], [0.048834, 0.039621, 12.208786], [0.08139, 0.066035, 20.347977], [2.778278, 2.775207, 4.069595], [2.810834, 2.801621, 12.208786], [2.84339, 2.828035, 20.347977], [2.816431, 5.376574, 1.981246], [2.848987, 5.402988, 10.120437], [2.881543, 5.429402, 18.259628], [5.492051, 2.597366, 1.976194], [5.524607, 2.62378, 10.115385], [0.033163, 2.650194, 18.254576], [2.740126, 0.17384, 6.157945], [2.772682, 0.200254, 14.297136], [0.064505, 2.953048, 6.162997], [0.097061, 2.979462, 14.302188], [0.129617, 3.005876, 22.441379], [1.173078, 1.745092, 23.766656], [1.164176, 1.753362, 32.043582], [1.155274, 1.761632, 40.320508], [3.927567, 1.165846, 25.113715], [3.918665, 1.174116, 33.390641], [3.909763, 1.182386, 41.667567], [3.840263, 1.09114, 0.661708], [1.77104, 4.507566, 23.790298], [1.762138, 4.515836, 32.067224], [1.753236, 4.524106, 40.34415], [4.52553, 3.92832, 25.137357], [4.516628, 3.93659, 33.414283], [4.507726, 3.94486, 41.691209], [4.438226, 3.853614, 0.68535], [0.855293, 0.423261, 26.518752], [0.846391, 0.431531, 34.795678], [0.837489, 0.439801, 43.072604], [2.092518, 3.176622, 26.5728], [2.083616, 3.184892, 34.849726], [2.074714, 3.193162, 43.126652], [1.183819, 1.77874, 29.168182], [1.174917, 1.78701, 37.445108], [1.166015, 1.79528, 45.722034], [3.90067, 1.179697, 27.987493], [3.891768, 1.187967, 36.264419], [3.882866, 1.196237, 44.541345], [1.789036, 4.501985, 29.193446], [1.780134, 4.510255, 37.470372], [1.771232, 4.518525, 45.747298], [4.505887, 3.902942, 28.012758], [4.496985, 3.911212, 36.289684], [4.488083, 3.919482, 44.56661], [4.843314, 5.250152, 22.385261], [4.834412, 5.258422, 30.662187], [4.82551, 5.266692, 38.939113], [4.816608, 5.274962, 47.216039], [3.597188, 2.50506, 30.60814], [3.588286, 2.51333, 38.885066], [3.579384, 2.5216, 47.161992], [0.087304, 0.074706, 24.452007], [0.078402, 0.082976, 32.728933], [0.0695, 0.091246, 41.005859], [2.849304, 2.836706, 24.452007], [2.840402, 2.844976, 32.728933], [2.8315, 2.853246, 41.005859], [2.762, 2.762, 0.0], [0.082853, 0.078841, 28.59047], [0.073951, 0.087111, 36.867396], [0.065049, 0.095381, 45.144322], [2.844853, 2.840841, 28.59047], [2.835951, 2.849111, 36.867396], [2.827049, 2.857381, 45.144322], [2.975643, 5.279476, 26.549327], [2.966741, 5.287746, 34.826253], [2.957839, 5.296016, 43.103179], [5.481848, 2.521511, 26.567475], [5.472946, 2.529781, 34.844401], [5.464044, 2.538051, 43.121327], [2.722965, 0.393936, 22.354687], [2.714063, 0.402206, 30.631613], [2.705161, 0.410476, 38.908539], [2.696259, 0.418746, 47.185465], [0.207858, 3.160171, 30.613465], [0.198956, 3.168441, 38.890391], [0.190054, 3.176711, 47.167317]]}, "structure_after_relaxing_A": {"symbols": ["O", "O", "O", "O", "O", "O", "O", "O", "O", "O", "O", "O", "O", "O", "O", "O", "O", "O", "O", "O", "O", "O", "O", "O", "O", "O", "O", "O", "O", "O", "O", "O", "O", "Al", "Al", "Al", "Sc", "Sc", "Sc", "Sc", "Sc", "Sc", "Sc", "Sc", "La", "La", "La", "La", "La", "La", "La", "La", "La", "La", "La", "O", "O", "O", "O", "O", "O", "O", "O", "O", "O", "O", "O", "O", "O", "O", "O", "O", "O", "O", "O", "O", "O", "O", "O", "O", "O", "O", "O", "O", "O", "O", "O", "O", "O", "O", "O", "O", "O", "O", "In", "In", "In", "In", "In", "In", "In", "In", "In", "In", "Sc", "Sc", "Sc", "Y", "Y", "Y", "Y", "Y", "Y", "Y", "Y", "Y", "Y", "Y", "Y", "Y"], "cell": [[5.524, 0.0, 0.0], [0.0, 5.524, 0.0], [0.060598, 0.099516, 49.282785]], "positions": [[1.087159, 1.658821, 48.740813], [1.194617, 1.503648, 7.813342], [1.229172, 1.526051, 15.949865], [4.095633, 1.197459, 8.466209], [4.125723, 1.226101, 16.588515], [1.584204, 4.580721, 48.75902], [1.49348, 4.379369, 7.812172], [1.519216, 4.400727, 15.939142], [4.394495, 4.07318, 8.46504], [4.419323, 4.102396, 16.585047], [0.478219, 0.11975, 1.880855], [0.476441, 0.119606, 10.083852], [0.510222, 0.139645, 18.205641], [2.320353, 2.866336, 1.98071], [2.36529, 2.888618, 10.16133], [2.383847, 2.939823, 18.300697], [1.103957, 1.678999, 4.438143], [1.11952, 1.729442, 12.578764], [1.215699, 1.700003, 20.731217], [3.865535, 1.07372, 3.662804], [3.884132, 1.107769, 11.829071], [3.937333, 1.168448, 19.885884], [1.701574, 4.446488, 4.444127], [1.737537, 4.495473, 12.588502], [1.769379, 4.534266, 20.800927], [4.470783, 3.840066, 3.671772], [4.502149, 3.8738, 11.838809], [4.545715, 3.899796, 19.909635], [5.112338, 5.450259, 6.180436], [5.145227, 5.483636, 14.333721], [3.227662, 2.680878, 6.105122], [3.256378, 2.714624, 14.256242], [3.407542, 2.554278, 22.373544], [-0.043077, 0.008564, -0.115132], [0.032556, 0.026414, 8.139191], [0.062096, 0.04948, 16.26769], [2.794556, 2.788414, 8.139191], [2.823448, 2.818128, 16.276111], [0.024449, -0.002412, 4.048888], [0.048834, 0.039621, 12.208786], [0.048329, 0.073947, 20.326373], [2.7831, 2.760112, 4.04765], [2.810834, 2.801621, 12.208786], [2.870252, 2.855802, 20.360311], [2.829525, 5.334228, 1.965514], [2.848987, 5.402988, 10.120437], [2.872964, 5.436594, 18.237222], [5.486165, 2.542063, 1.953823], [5.524607, 2.62378, 10.115385], [0.031663, 2.643331, 18.216001], [2.739044, 0.168317, 6.149085], [2.772682, 0.200254, 14.297136], [0.0696, 2.946153, 6.152427], [0.097061, 2.979462, 14.302188], [0.158651, 3.078972, 22.342861], [1.245647, 1.673503, 23.835181], [1.164176, 1.753362, 32.043582], [1.160801, 1.760229, 40.321473], [3.999348, 1.19033, 25.180476], [3.918665, 1.174116, 33.390641], [3.915352, 1.210475, 41.699372], [3.970451, 1.04536, 0.309232], [1.849922, 4.544014, 23.84961], [1.762138, 4.515836, 32.067224], [1.741242, 4.528031, 40.349323], [4.567691, 3.902615, 25.128944], [4.516628, 3.93659, 33.414283], [4.486367, 3.971071, 41.726483], [4.515544, 3.953928, 0.31813], [0.874673, 0.414635, 26.568014], [0.846391, 0.431531, 34.795678], [0.834417, 0.468488, 43.117593], [2.09898, 3.178301, 26.596609], [2.083616, 3.184892, 34.849726], [2.042261, 3.222723, 43.158976], [1.171291, 1.787343, 29.172679], [1.174917, 1.78701, 37.445108], [1.131316, 1.828023, 45.813009], [3.889335, 1.172375, 28.024162], [3.891768, 1.187967, 36.264419], [3.876753, 1.23005, 44.574682], [1.780758, 4.496262, 29.217974], [1.780134, 4.510255, 37.470372], [1.755001, 4.537153, 45.853914], [4.494564, 3.909344, 28.018096], [4.496985, 3.911212, 36.289684], [4.446391, 3.967274, 44.608473], [4.900184, 5.424536, 22.378127], [4.829899, 5.257486, 30.67364], [4.82551, 5.266692, 38.939113], [4.887058, 5.359902, 47.318104], [3.595925, 2.507903, 30.618084], [3.588286, 2.51333, 38.885066], [3.514775, 2.56762, 47.139452], [0.12348, 0.052334, 24.501165], [0.078402, 0.082976, 32.728933], [0.069386, 0.103561, 41.031277], [2.844194, 2.822108, 24.521545], [2.840402, 2.844976, 32.728933], [2.820361, 2.865868, 41.023314], [2.787969, 2.790176, -0.125877], [0.081019, 0.074541, 28.613257], [0.073951, 0.087111, 36.867396], [0.061639, 0.118685, 45.21006], [2.841861, 2.844231, 28.610294], [2.835951, 2.849111, 36.867396], [2.770534, 2.873677, 45.162985], [2.989407, 5.284998, 26.556817], [2.966741, 5.287746, 34.826253], [2.961521, 5.321645, 43.136807], [5.486691, 2.507397, 26.608959], [5.472946, 2.529781, 34.844401], [5.425206, 2.559996, 43.172953], [2.723582, 0.376497, 22.30577], [2.715239, 0.404094, 30.636709], [2.705161, 0.410476, 38.908539], [2.705038, 0.410225, 47.293056], [0.207678, 3.161661, 30.627486], [0.198956, 3.168441, 38.890391], [0.141205, 3.193551, 47.297227]]}}, "run_times": ["r²SCAN relaxation of a strained layer in the DFT code, 4 runs (20 atoms): 54 to 103 s each on 16 vCPUs (AMD EPYC).", "r²SCAN bands and permittivity of a strained layer in the DFT code, 2 runs (20 atoms): 90 to 115 s each on 16 vCPUs (AMD EPYC).", "r²SCAN, HSE06, dielectric-dependent hybrid and spin–orbit levels of a strained layer in the DFT code, 2 runs (20 atoms): 147 to 298 s each on 16 vCPUs (AMD EPYC, Intel Xeon).", "r²SCAN relaxation of the superlattice (120 atoms): 235 s on 16 vCPUs (AMD EPYC)."]}